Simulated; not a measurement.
{"property": "XPS core-level shifts at a defect", "host": "zinc-blende GaP", "formula": "GaP", "space_group": "F-43m", "defect": "S on a site of P next to an interstitial H", "symbol": "S_P–H_i(0)", "charge": 0, "series": ["Core-level shifts of S in zinc-blende GaP", "Core-level shifts of the host's atoms around a guest on a site of P next to an interstitial H in zinc-blende GaP"], "method": "Every value is calculated by DFT, and not measured, in the plane-wave PAW program VASP 6.6.1. The cell has 216 sites, on a lattice from r²SCAN in our DFT code, with one mean-value k-point, a cutoff of 410 eV, a finer grid for the density than usual and the PAW files Ga_GW, H, P_GW and S_GW. The Ga that gets a hole has Ga_d_GW instead, whose d shell is in the valence, both with the hole and without, but not in the relaxation or the table of atoms. The start is the lowest state of this charge in an earlier search of many sites, shapes and spins, in r²SCAN and HSE06. Its relaxation is in the meta-GGA r²SCAN, as a closed shell. That state's bonds, charges and core levels are used to choose at most three atoms, within 5.5 Å of the defect. On that structure, r²SCAN, the screened hybrid HSE06 and the GGA PBEsol give each one's binding energy as the difference of two total energies (ΔSCF), without and with a whole core hole. Its electron leaves the cell, the valence electrons relax, and the atoms and the other core electrons are held. The hole has no spin, and there is no spin–orbit coupling. Such an energy holds a constant of the PAW file, so only its shift is given, from a reference in the same supercell. Our own code aligns each cell with the perfect one by its far atoms' core levels, and takes out the potential of a charged defect's images, as Kumagai and Oba's point charges (Phys. Rev. B 89, 195205) in the crystal's calculated static permittivity. Bader charges are from critic2, with the smooth valence density summed in the whole density's basins, so they can differ from all-electron ones. The warm-ups start from neutral atoms' density, which in a charged cell draws a harmless warning from VASP's mixer (BRMIX).", "definitions": "A positive shift is to a higher binding energy. It's that between two peaks of one sample, with one Fermi level, in the limit of few defects. A defect that moves the Fermi level also moves all the peaks together, which isn't counted. A charged defect's own potential is counted, with no screening by free carriers or by a nearby defect of the other sign. The initial-state part is from the Kohn–Sham core level in the ground state, and the screening part is the rest, which is negative where the electrons screen the hole better than at the reference. The final state is the one that an SCF with a closed shell reached, and there are no satellites, widths or intensities. Few atoms lie beside a dilute defect, so a shift doesn't show that its peak could be seen. A small v is a vacancy.", "lab_check": "This method missed its lab check, whose mark was a mean miss of 25%. On 36 shifts of a host's atom with one or two known bonds changed, r²SCAN's mean miss was 0.63 eV, or 56% of the measured shifts' mean size (59% in HSE06 and 52% in PBEsol). Of the 34 that were measured at 0.3 eV or more, it gave 33 the right sign and 1 almost no shift, but it gave the smaller shift of Si–H in silicon the wrong sign. All are lines of O, C, Si, Ge or As, so no metal's line was checked, and none was measured at a lone defect in a bulk crystal. They are of the same bond at a surface, at an interface or in a film, where its strain, screening and charge differ. Our shift was too large in 13 of the 14 where our defect was charged (mostly O–H), and too small in 15 of the 22 where it was neutral. On 6 shifts between two forms of a guest, mostly in heavily doped or implanted samples, r²SCAN's mean miss was 2.55 eV (89%), with every sign right. Most of that miss is from two shifts in SiO₂ between forms of opposite charge, which it made about 2.5 times too large.", "known_error": "In our tests in r²SCAN, a cell about twice as large moved 35 shifts at 16 charged defects by a mean 0.02 eV (1.5% of their mean size) and at most 0.08, and 12 shifts at 6 neutral ones by a mean 0.04 eV (6%) and at most 0.15, at a deep defect in silicon. A cutoff of 600 eV with harder PAW files for the light elements moved 20 shifts by a mean 0.01 eV (0.7%). Like atoms' core levels in the perfect cells differ by up to 0.04 eV, and mostly by under 0.01, so a shift of under 0.1 eV means little. Searching 61 defects again, with three times the random moves, found a lower state at 7 of their 183 stable charges (4%).", "notes": ["H has no core level.", "With one k-point, atoms that should be alike beside a deep defect in silicon can differ in their places and shifts, and the most shifted of them is the one given. This host has shown the same error.", "In our tests on a few gas molecules, the frozen core of this PAW file for S made S 2p shifts about 6% larger than all-electron ΔSCF's in PySCF.", "In our tests on a few gas molecules, the frozen core of this PAW file for P made P 2p shifts about 8% larger than all-electron ΔSCF's in PySCF."], "lines": [{"line": "S 2p", "atom": "S1", "which": "the defect's own S", "neighbours_in_r²SCAN": "3 Ga at 2.37 Å", "Bader_charge_in_r²SCAN_e": -0.86, "against": "the line of S_P(+1) in the same crystal", "shift_eV": {"r²SCAN": -0.79, "HSE06": -0.8, "PBEsol": -0.75}, "agreement_between_methods": "The three methods agree on the sign. They span 0.05 eV, or 6% of their mean size.", "parts_in_r²SCAN_eV": {"initial_state": -0.88, "screening": 0.09}, "alignment_and_images_included_in_r²SCAN_eV": -0.21, "reference_sites_in_r²SCAN": [{"neighbours": "4 Ga at 2.44 to 2.45 Å", "Bader_charge_e": -0.87}]}, {"line": "Ga 2p", "atom": "Ga3", "which": "the Ga whose bonds the defect changes most, or one of several such, which is on or near a site of its own, 1.6 Å from the nearest part of the defect", "neighbours_in_r²SCAN": "1 H at 1.62 Å and 3 P at 2.33 Å", "Bader_charge_in_r²SCAN_e": 0.84, "against": "the line of Ga in the perfect crystal", "shift_eV": {"r²SCAN": -0.42, "HSE06": -0.43, "PBEsol": -0.4}, "agreement_between_methods": "The three methods agree on the sign. They span 0.03 eV, or 7% of their mean size.", "parts_in_r²SCAN_eV": {"initial_state": -0.39, "screening": -0.03}, "alignment_and_images_included_in_r²SCAN_eV": 0.0, "reference_sites_in_r²SCAN": [{"neighbours": "4 P at 2.36 Å", "Bader_charge_e": 0.8}]}, {"line": "P 2p", "atom": "P13", "which": "of the P at and around the defect, the one with the largest initial-state shift, which is on or near a site of its own, 2.8 Å from the nearest part of the defect", "neighbours_in_r²SCAN": "4 Ga at 2.33 to 2.37 Å", "Bader_charge_in_r²SCAN_e": -0.79, "against": "the line of P in the perfect crystal", "shift_eV": {"r²SCAN": -0.15, "HSE06": -0.15, "PBEsol": -0.13}, "agreement_between_methods": "The three methods agree on the sign. They span 0.02 eV, or 14% of their mean size.", "parts_in_r²SCAN_eV": {"initial_state": -0.15, "screening": 0.0}, "alignment_and_images_included_in_r²SCAN_eV": 0.0, "reference_sites_in_r²SCAN": [{"neighbours": "4 Ga at 2.36 Å", "Bader_charge_e": -0.8}]}], "structure_in_r²SCAN": {"shape": "One S lies on a 4-fold site of P, with 3 Ga at 2.37 Å. One H lies between the sites, with 1 Ga at 1.62 Å. Those two atoms are 4.80 Å apart.", "largest_force_eV_per_Å": 0.03, "triplet_above_the_closed_shell_at_this_structure_and_k_point_eV": 2.18, "references": {"S_P(+1)": "One S lies on a 4-fold site of P, with 4 Ga at 2.44 to 2.45 Å."}, "primitive_cell_Å": ["2.7260 -2.7260 0.0000", "-2.7260 0.0000 -2.7260", "2.7260 2.7260 0.0000"], "supercell_matrix": [[-3, -6, -3], [-3, 0, 3], [-3, 0, -3]], "nearest_image_Å": 16.4}, "run_times": ["r²SCAN relaxation in VASP, with core levels and a triplet's single point, 2 runs (216 to 217 atoms): 931 to 1,009 s each on 16 vCPUs (AMD EPYC).", "r²SCAN relaxation of the perfect cell in VASP, with core levels (216 atoms): 505 s on 16 vCPUs (AMD EPYC).", "r²SCAN single point in VASP, and its Bader charges in critic2, 3 runs (216 to 217 atoms): 823 to 1,056 s each on 16 vCPUs (AMD EPYC).", "r²SCAN single points without a core hole and with each, in VASP, from a semilocal warm-up, 5 runs (216 to 217 atoms): 912 to 1,632 s each on 16 vCPUs (AMD EPYC, Intel Xeon).", "HSE06 single point without a core hole, in VASP, from a semilocal warm-up, 5 runs (216 to 217 atoms): 1,402 to 2,473 s each on 16 vCPUs (AMD EPYC, Intel Xeon).", "HSE06 single point with a core hole, in VASP, from a semilocal warm-up, 6 runs (216 to 217 atoms): 1,549 to 2,580 s each on 16 vCPUs (AMD EPYC, Intel Xeon).", "PBEsol single points without a core hole and with each, in VASP, from a semilocal warm-up, 5 runs (216 to 217 atoms): 366 to 820 s each on 16 vCPUs (AMD EPYC, Intel Xeon).", "PBEsol single point without a core hole, in VASP, from a semilocal warm-up (216 atoms): 176 s on 16 vCPUs (Intel Xeon)."]}